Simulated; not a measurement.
{"formula": "C15H19AgBrN3O", "space_group": "P-1", "property": "refractive index and optical absorption", "method": {"name": "r²SCAN+rVV10 by independent particles, moved to HSE06's gap, without excitons, local fields, phonons or spin–orbit coupling", "program": "dft", "known_error": "In our tests on three crystals of molecules or rare-gas atoms the refractive index was 6 to 9% too high, partly because their relaxed cells are denser than the measured ones."}, "notes": ["The onsets rest on HSE06's gap, which is too narrow in such crystals, and leave out excitons, which lower a real edge and so take back much of that error, or reverse it. In our two tests, that gap lay 0.3 and 0.4 eV above the measured edge of absorption.", "Coordinates of k are in the reciprocal axes of the conventional cell.", "The remaining notes are on the crystal's structure and ground state.", "r²SCAN+rVV10 puts Cu's and Ag's filled d levels too high, so such a compound's gap is typically 0.6 to 1.1 eV too narrow, and can close."], "structure": {"cell": {"a": 5.325, "b": 11.153, "c": 13.295, "alpha": 77.53, "beta": 88.83, "gamma": 86.91}, "sites": [["Ag", "2i", 0.1816, 0.3721, 0.4468], ["C", "2i", 0.0851, 0.7808, 0.8937], ["C", "2i", 0.1156, 0.6537, 0.9269], ["C", "2i", 0.2367, 0.8976, 0.1409], ["C", "2i", 0.2541, 0.8439, 0.8234], ["C", "2i", 0.2893, 0.9259, 0.5636], ["C", "2i", 0.2862, 0.665, 0.1914], ["C", "2i", 0.3187, 0.5903, 0.8914], ["C", "2i", 0.3275, 0.7528, 0.3768], ["C", "2i", 0.36, 0.2112, 0.8931], ["C", "2i", 0.3845, 0.1547, 0.3015], ["C", "2i", 0.4176, 0.7856, 0.1814], ["C", "2i", 0.4542, 0.7801, 0.7854], ["C", "2i", 0.4575, 0.2297, 0.4629], ["C", "2i", 0.4874, 0.6534, 0.8207], ["C", "2i", 0.4988, 0.8035, 0.286], ["O", "2i", 0.3188, 0.1399, 0.7028], ["N", "2i", 0.2082, 0.9011, 0.4789], ["N", "2i", 0.366, 0.8049, 0.4648], ["N", "2i", 0.4913, 0.8497, 0.6004], ["H", "2i", -0.0194, 0.605, 0.9805], ["H", "2i", 0.0724, 0.1698, 0.078], ["H", "2i", 0.0731, 0.9006, 0.1913], ["H", "2i", 0.1147, 0.6607, 0.2379], ["H", "2i", 0.1295, 0.7695, 0.3559], ["H", "2i", 0.1708, 0.8917, 0.0649], ["H", "2i", 0.2114, 0.999, 0.5982], ["H", "2i", 0.2023, 0.2034, 0.3049], ["H", "2i", 0.2195, 0.285, 0.8644], ["H", "2i", 0.2294, 0.9428, 0.7964], ["H", "2i", 0.2366, 0.6538, 0.1148], ["H", "2i", 0.27, 0.1237, 0.9053], ["H", "2i", 0.3356, 0.9827, 0.1326], ["H", "2i", 0.345, 0.4914, 0.9173], ["H", "2i", 0.3549, 0.0603, 0.2962], ["H", "2i", 0.3646, 0.6531, 0.3985], ["H", "2i", 0.3568, 0.3958, 0.2091], ["H", "2i", 0.4125, 0.5875, 0.2266], ["H", "2i", 0.4288, 0.2232, 0.9671], ["Br", "2i", 0.2019, 0.4952, 0.622]], "relaxed_in": "r²SCAN+rVV10", "starting_structure": "a measured one from the Crystallography Open Database"}, "values": {"refractive_index_at_long_wavelengths": 1.74, "electronic_permittivity": 3.03, "refractive_index_at_589_nm": 1.77, "refractive_index_at_589_nm_by_polarisation": {"at 44° from a": 1.73, "at 41° from c": 1.77, "at 46° from b": 1.82}, "birefringence_at_long_wavelengths": 0.086, "birefringence_at_589_nm": 0.093, "abbe_number": 31, "onset_of_direct_absorption_at_1_per_μm_eV": 4.2, "onset_above_band_gap_eV": 0.39, "onset_of_direct_absorption_at_10_per_μm_eV": 5.45, "direct_absorption_at_589_nm_per_μm": 0, "efficiency_of_an_ideal_solar_cell_0.5_μm_thick_by_direct_absorption_percent": 0.1}, "ground_state": {"method": "r²SCAN+rVV10", "program": "dft", "energy_above_hull_meV_per_atom": 200, "magnetic_order": "none"}, "notes_on_the_results": {"notes": ["Every transition is moved up by 0.92 eV, which makes the least direct gap 3.80 eV, as in HSE06. That is also its band gap.", "The transition across r²SCAN+rVV10's least direct gap, at the zone-boundary point k = (0, 0, 0.5), is weak: its Kane energy 2|p|²/m is 0.08 eV, as a mean over polarisations. The first transition at that point whose mean Kane energy is 1 eV or more lies 1.91 eV higher.", "Direct absorption that is under 1 per μm, but can still matter in a thick piece, begins at the least direct gap of 3.80 eV.", "Some polarisation reaches 1 per μm at 3.80 eV, and at 4.79 eV all of them do, a spread of 0.98 eV. The first polarisation lies at 45° from b and the last at 28° from c, 58° apart. In between, the strongest absorption falls back to 0.56 per μm, at 4.66 eV.", "Up to 11 eV, the mean ε₂, smoothed by 0.1 eV, has peaks of 3.8 at 6.1 eV and 2.1 at 8.3 eV."]}, "run_times": {"this_property": ["HSE06 single point with band energies (80 atoms, 12 k-points, bands at 5 k-points): 61 s on 32 vCPUs (Intel Xeon).", "r²SCAN+rVV10 single point with independent-particle optics (80 atoms, 24 k-points, 315 bands, k·p interpolation between the k-points): 2.5 min on 16 vCPUs (Intel Xeon).", "r²SCAN+rVV10 single point with independent-particle optics (80 atoms, 24 k-points, 1 k-point for the optics, 111 empty bands): 77 s on 16 vCPUs (Intel Xeon).", "Together these used 93 vCPU-minutes."]}}